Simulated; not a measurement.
{"formula": "Bi2S3", "space_group": "Pnma", "property": "the optical frequencies, with the atoms that move in each", "method": {"name": "lattice dynamics at Γ, starting from the crystal as relaxed in r²SCAN+D4", "program": "our DFT code", "run_in": "r²SCAN+D4", "as_run": ["Our DFT code calculated the vibrations at Γ from displacements in r²SCAN+D4, for the relaxed crystal."], "in_general": "The harmonic frequencies at the zone centre of the primitive cell are calculated in the ground state's own method and magnetic order, for a metal or an insulator. They leave out the longitudinal shift, anharmonicity and the rest of the zone, so they can't show that a crystal is stable. Against 15 or more crystals' measurements, r²SCAN's and HSE06's highest frequency was typically 2 or 3% off, more if soft. Our DFT code gives the force constants, or VASP the forces on displaced atoms, from which our own scripts take them. The scripts impose the crystal's symmetry and the acoustic sum rule, and find the modes."}, "notes": ["Our DFT code calculated the vibrations at Γ from displacements in r²SCAN+D4, for the relaxed crystal."], "caution": "Some of these results are doubtful; see the notes after them.", "values": {"lowest_optical_vibration_at_Γ_in_cm⁻¹": 17, "highest_vibration_at_Γ_without_the_longitudinal_shift_in_cm⁻¹": 306}, "structure": {"cell": {"a": 11.425, "b": 3.989, "c": 11.1}, "sites": [["Bi", "4c", 0.0151, 0.25, 0.1741], ["Bi", "4c", 0.3407, 0.25, 0.9671], ["S", "4c", 0.0487, 0.25, 0.6285], ["S", "4c", 0.2131, 0.25, 0.3074], ["S", "4c", 0.3785, 0.25, 0.5571]], "relaxed_in": "r²SCAN+D4", "starting_structure": "a measured one from the Crystallography Open Database"}, "notes_on_the_results": {"notes": ["Optical vibrations at Γ in cm⁻¹, each with the element that has the largest share of its kinetic energy: 17 (86% Bi), 29 (93% Bi), 32 (98% Bi), 34 (93% Bi), 35 (97% Bi), 42 (95% Bi), 44 (89% Bi), 45 (95% Bi), 46 (95% Bi), 50 (96% Bi), 51 (96% Bi), 53 (83% Bi), 59 (93% Bi), 60 (87% Bi), 75 (92% Bi), 76 (78% Bi), 78 (74% Bi), 83 (88% Bi), 88 (92% Bi), 100 (94% Bi), 103 (81% S), 106 (91% Bi), 116 (68% S), 117 (87% S), 131 (84% S), 172 (99% S), 177 (98% S), 178 (97% S), 181 (99% S), 190 (96% S), 190 (89% S), 191 (83% S), 191 (96% S), 200 (96% S), 205 (96% S), 206 (96% S), 210 (96% S), 217 (99% S), 217 (99% S), 224 (90% S), 224 (91% S), 228 (95% S), 229 (98% S), 231 (98% S), 243 (98% S), 244 (94% S), 245 (94% S), 246 (91% S), 262 (94% S), 269 (97% S), 275 (92% S), 275 (95% S), 281 (95% S), 282 (90% S), 288 (94% S), 291 (93% S), 306 (91% S). In a polar crystal these are the transverse frequencies.", "The lowest frequency is too near zero to tell whether the crystal would distort, since for such a vibration a real one under 20 cm⁻¹ can't be told from an imaginary one.", "Each element's frequency in cm⁻¹, if one of its atoms moved in every primitive cell, all in step, with the other atoms held, as a root mean square over sites and directions: Bi 87 and S 217. That leaves out the forces between an atom and its own copies, the nearest 4.0 Å away, so an atom that moved alone could be far faster. The root mean square of all the frequencies at Γ, with the three acoustic ones as zero, is 177 cm⁻¹."], "on_the_method": {"caveats": ["The lowest frequency is too near zero to tell whether the crystal would distort, since for such a vibration a real one under 20 cm⁻¹ can't be told from an imaginary one."]}}, "run_times": {"this_calculation": ["Our DFT code, r²SCAN+D4 finite-difference Γ-point phonons with their ground state (20 atoms, 32 k-points): 7.0 min on 16 vCPUs (Intel Xeon)."]}}